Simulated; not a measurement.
{"series": "the step X• + H₂ → X–H + H (X is the site's own atom), at the dangling bonds in a stack of SiO₂ on relaxed Si₀.₇₅Ge₀.₂₅(001)", "what_changes": "the site", "about": "These values are gathered from the members' own records, and the series may have further members that aren't given here. A pair of members is compared in the methods that have both. The methods disagree on it if two put it in opposite orders, each by more than any stated margin, and it's otherwise too close to tell if one is within that margin. Signs are counted likewise. A percentage is null where the mean size is within the margin. Agreement between methods doesn't show that they're right.", "quantities": [{"quantity": "the barrier from the start, in eV", "methods_and_checks": ["Plane-wave PAW DFT, with waves that fade out about a cutoff of 510 eV and end at 561, the one k-point (¼, ¼, ¼) and 0.01 eV of Gaussian smearing. A learned potential proposed each route, and r²SCAN and HSE06 each relaxed its ends and its elastic band, unless a member's note says otherwise. The other hybrids are single points on HSE06's path, and the other functionals on r²SCAN's. Each member has its own lowest route, so the partner atoms can differ, as well as what the series changes. A route has a start and an end. Each is this route's own local minimum, with the reactants or the products side by side, and their lowest form can lie well under it. A site alone was relaxed once from the clean stack's structure, with no search for lower forms. Against 10 measured activation energies of H₂'s reaction with dangling bonds and of the H's loss, with zero-point terms, HSE06 was 0.35 eV off on average (16% of their size). That missed our marks, but beat predicting no change between like cases. The others' mean misses were: HISS 0.36 eV (17%), r²SCAN 0.39 eV (18%). At the Si and Ge of a channel, its barriers counted from H₂ in the gas were on average 0.33 eV too low (21%), and its energies to free an H atom 0.48 eV too high (18%). Some of the measured barriers count from H₂ dissolved in the oxide, which could move that first error by 0.1 eV (6%) either way. Those are all in Si, SiGe, SiC or SiO₂, and no other material's, passivant's or step's energy was checked. On SiO₂ on relaxed Si₀.₇₅Ge₀.₂₅(001): The alloy's order has two planes of pure Si and two of half Ge in turn, which a trend with depth will follow."], "members": [{"member": "a dangling bond on Ge, backed by three Si, at H109, 0.5 Å into the Si₀.₇₅Ge₀.₂₅ from interface 2, relaxed Si₀.₇₅Ge₀.₂₅(001) under SiO₂", "note": "In HSE06 and r²SCAN the H that is given off ends bonded to Si15, and not as a free atom. In r²SCAN another route's start, with the reactants placed otherwise, lies 0.62 eV under this one's, so the barrier from there is that much higher.", "HSE06": 0.28, "HISS": 0.39, "LC-ωPBE": 0.51, "r²SCAN": 0.18, "r²SCAN+rVV10": 0.19, "RPBE": 0.14}, {"member": "a dangling bond on Ge, backed by three Si, at H112, 0.5 Å into the Si₀.₇₅Ge₀.₂₅ from interface 2, relaxed Si₀.₇₅Ge₀.₂₅(001) under SiO₂", "note": "In HSE06 the end lies under 0.03 eV below the top, and so is hardly a minimum. In r²SCAN the end reacted as it relaxed, so it was relaxed again with H213–H214 held apart, at about a learned potential's distance. It is no minimum, and energies that count from it depend on that distance. In r²SCAN the program warned that the band's barrier is doubtful. In r²SCAN no point of the path is higher than its end, which stands for the top.", "HSE06": 1.41, "HISS": 1.34, "LC-ωPBE": 1.29, "r²SCAN": 1.43, "r²SCAN+rVV10": 1.41, "RPBE": 1.62}, {"member": "a dangling bond on Ge, backed by two Si and one Ge, at H106, 0.9 Å into the Si₀.₇₅Ge₀.₂₅ from interface 1, relaxed Si₀.₇₅Ge₀.₂₅(001) under SiO₂", "note": "In HSE06 and r²SCAN the H that is given off ends bonded to Si101, and not as a free atom. In HSE06 and r²SCAN the program warned that an end may lie above its minimum, which would make the barrier from it too low.", "HSE06": 1.24, "HISS": 1.35, "LC-ωPBE": 1.39, "r²SCAN": 1.27, "r²SCAN+rVV10": 1.26, "RPBE": 1.26}, {"member": "a dangling bond on Ge, backed by two Si and one Ge, at H107, 1.4 Å into the Si₀.₇₅Ge₀.₂₅ from interface 1, relaxed Si₀.₇₅Ge₀.₂₅(001) under SiO₂", "note": "In HSE06 and r²SCAN the H that is given off ends bonded to Si92, and not as a free atom. In HSE06 the program warned that an end may lie above its minimum, which would make the barrier from it too low. In r²SCAN another route's start, with the reactants placed otherwise, lies 0.08 eV under this one's, so the barrier from there is that much higher.", "HSE06": 1.32, "HISS": 1.32, "LC-ωPBE": 1.24, "r²SCAN": 1.27, "r²SCAN+rVV10": 1.25, "RPBE": 1.38}], "agreement": {"margin": 0.05, "all methods": {"on_each_member's_sign": {"agree": 4, "disagree": 0}, "on_each_pair's_order": {"agree": 3, "disagree": 2, "too_close_to_tell": 1}}, "HISS against HSE06": {"on_each_member's_sign": {"agree": 4, "disagree": 0}, "on_each_pair's_order": {"agree": 3, "disagree": 0, "too_close_to_tell": 3}, "mean_difference": 0.0375, "mean_absolute_difference_as_percent_of_the_mean_size": 6.8, "mean_absolute_difference_in_changes_between_members_as_percent_of_their_mean_size": 18.7}, "LC-ωPBE against HSE06": {"on_each_member's_sign": {"agree": 4, "disagree": 0}, "on_each_pair's_order": {"agree": 3, "disagree": 2, "too_close_to_tell": 1}, "mean_difference": 0.045, "mean_absolute_difference_as_percent_of_the_mean_size": 13.6, "mean_absolute_difference_in_changes_between_members_as_percent_of_their_mean_size": 36.9}, "r²SCAN against HSE06": {"on_each_member's_sign": {"agree": 4, "disagree": 0}, "on_each_pair's_order": {"agree": 5, "disagree": 0, "too_close_to_tell": 1}, "mean_difference": -0.025, "mean_absolute_difference_as_percent_of_the_mean_size": 4.7, "mean_absolute_difference_in_changes_between_members_as_percent_of_their_mean_size": 13.3}, "r²SCAN+rVV10 against HSE06": {"on_each_member's_sign": {"agree": 4, "disagree": 0}, "on_each_pair's_order": {"agree": 5, "disagree": 0, "too_close_to_tell": 1}, "mean_difference": -0.035, "mean_absolute_difference_as_percent_of_the_mean_size": 4.2, "mean_absolute_difference_in_changes_between_members_as_percent_of_their_mean_size": 11.5}, "RPBE against HSE06": {"on_each_member's_sign": {"agree": 4, "disagree": 0}, "on_each_pair's_order": {"agree": 6, "disagree": 0}, "mean_difference": 0.0375, "mean_absolute_difference_as_percent_of_the_mean_size": 10.1, "mean_absolute_difference_in_changes_between_members_as_percent_of_their_mean_size": 31.4}}}, {"quantity": "the reverse barrier, in eV", "methods_and_checks": ["Plane-wave PAW DFT, with waves that fade out about a cutoff of 510 eV and end at 561, the one k-point (¼, ¼, ¼) and 0.01 eV of Gaussian smearing. A learned potential proposed each route, and r²SCAN and HSE06 each relaxed its ends and its elastic band, unless a member's note says otherwise. The other hybrids are single points on HSE06's path, and the other functionals on r²SCAN's. Each member has its own lowest route, so the partner atoms can differ, as well as what the series changes. A route has a start and an end. Each is this route's own local minimum, with the reactants or the products side by side, and their lowest form can lie well under it. A site alone was relaxed once from the clean stack's structure, with no search for lower forms. Against 10 measured activation energies of H₂'s reaction with dangling bonds and of the H's loss, with zero-point terms, HSE06 was 0.35 eV off on average (16% of their size). That missed our marks, but beat predicting no change between like cases. The others' mean misses were: HISS 0.36 eV (17%), r²SCAN 0.39 eV (18%). At the Si and Ge of a channel, its barriers counted from H₂ in the gas were on average 0.33 eV too low (21%), and its energies to free an H atom 0.48 eV too high (18%). Some of the measured barriers count from H₂ dissolved in the oxide, which could move that first error by 0.1 eV (6%) either way. Those are all in Si, SiGe, SiC or SiO₂, and no other material's, passivant's or step's energy was checked. On SiO₂ on relaxed Si₀.₇₅Ge₀.₂₅(001): The alloy's order has two planes of pure Si and two of half Ge in turn, which a trend with depth will follow."], "members": [{"member": "a dangling bond on Ge, backed by three Si, at H109, 0.5 Å into the Si₀.₇₅Ge₀.₂₅ from interface 2, relaxed Si₀.₇₅Ge₀.₂₅(001) under SiO₂", "note": "In HSE06 and r²SCAN the H that is given off ends bonded to Si15, and not as a free atom. In r²SCAN another route's start, with the reactants placed otherwise, lies 0.62 eV under this one's, so the barrier from there is that much higher.", "HSE06": 0.95, "HISS": 1.15, "LC-ωPBE": 1.38, "r²SCAN": 0.88, "r²SCAN+rVV10": 0.87, "RPBE": 0.74}, {"member": "a dangling bond on Ge, backed by three Si, at H112, 0.5 Å into the Si₀.₇₅Ge₀.₂₅ from interface 2, relaxed Si₀.₇₅Ge₀.₂₅(001) under SiO₂", "note": "In HSE06 the end lies under 0.03 eV below the top, and so is hardly a minimum. In r²SCAN the end reacted as it relaxed, so it was relaxed again with H213–H214 held apart, at about a learned potential's distance. It is no minimum, and energies that count from it depend on that distance. In r²SCAN the program warned that the band's barrier is doubtful. In r²SCAN no point of the path is higher than its end, which stands for the top.", "HSE06": 0.01, "HISS": 0.02, "LC-ωPBE": 0.04, "r²SCAN": 0.0, "r²SCAN+rVV10": 0.0, "RPBE": 0.0}, {"member": "a dangling bond on Ge, backed by two Si and one Ge, at H106, 0.9 Å into the Si₀.₇₅Ge₀.₂₅ from interface 1, relaxed Si₀.₇₅Ge₀.₂₅(001) under SiO₂", "note": "In HSE06 and r²SCAN the H that is given off ends bonded to Si101, and not as a free atom. In HSE06 and r²SCAN the program warned that an end may lie above its minimum, which would make the barrier from it too low.", "HSE06": 0.48, "HISS": 0.54, "LC-ωPBE": 0.56, "r²SCAN": 0.52, "r²SCAN+rVV10": 0.51, "RPBE": 0.42}, {"member": "a dangling bond on Ge, backed by two Si and one Ge, at H107, 1.4 Å into the Si₀.₇₅Ge₀.₂₅ from interface 1, relaxed Si₀.₇₅Ge₀.₂₅(001) under SiO₂", "note": "In HSE06 and r²SCAN the H that is given off ends bonded to Si92, and not as a free atom. In HSE06 the program warned that an end may lie above its minimum, which would make the barrier from it too low. In r²SCAN another route's start, with the reactants placed otherwise, lies 0.08 eV under this one's, so the barrier from there is that much higher.", "HSE06": 0.91, "HISS": 0.92, "LC-ωPBE": 0.89, "r²SCAN": 0.89, "r²SCAN+rVV10": 0.87, "RPBE": 0.94}], "agreement": {"margin": 0.05, "all methods": {"on_each_member's_sign": {"agree": 3, "disagree": 0, "too_close_to_tell": 1}, "on_each_pair's_order": {"agree": 5, "disagree": 1}}, "HISS against HSE06": {"on_each_member's_sign": {"agree": 3, "disagree": 0, "too_close_to_tell": 1}, "on_each_pair's_order": {"agree": 5, "disagree": 0, "too_close_to_tell": 1}, "mean_difference": 0.07, "mean_absolute_difference_as_percent_of_the_mean_size": 11.9, "mean_absolute_difference_in_changes_between_members_as_percent_of_their_mean_size": 19.1}, "LC-ωPBE against HSE06": {"on_each_member's_sign": {"agree": 3, "disagree": 0, "too_close_to_tell": 1}, "on_each_pair's_order": {"agree": 5, "disagree": 0, "too_close_to_tell": 1}, "mean_difference": 0.13, "mean_absolute_difference_as_percent_of_the_mean_size": 23.8, "mean_absolute_difference_in_changes_between_members_as_percent_of_their_mean_size": 43.1}, "r²SCAN against HSE06": {"on_each_member's_sign": {"agree": 3, "disagree": 0, "too_close_to_tell": 1}, "on_each_pair's_order": {"agree": 5, "disagree": 0, "too_close_to_tell": 1}, "mean_difference": -0.015, "mean_absolute_difference_as_percent_of_the_mean_size": 6.0, "mean_absolute_difference_in_changes_between_members_as_percent_of_their_mean_size": 10.5}, "r²SCAN+rVV10 against HSE06": {"on_each_member's_sign": {"agree": 3, "disagree": 0, "too_close_to_tell": 1}, "on_each_pair's_order": {"agree": 5, "disagree": 0, "too_close_to_tell": 1}, "mean_difference": -0.025, "mean_absolute_difference_as_percent_of_the_mean_size": 6.8, "mean_absolute_difference_in_changes_between_members_as_percent_of_their_mean_size": 11.1}, "RPBE against HSE06": {"on_each_member's_sign": {"agree": 3, "disagree": 0, "too_close_to_tell": 1}, "on_each_pair's_order": {"agree": 5, "disagree": 0, "too_close_to_tell": 1}, "mean_difference": -0.0625, "mean_absolute_difference_as_percent_of_the_mean_size": 13.2, "mean_absolute_difference_in_changes_between_members_as_percent_of_their_mean_size": 23.7}}}, {"quantity": "the reaction energy, in eV", "methods_and_checks": ["Plane-wave PAW DFT, with waves that fade out about a cutoff of 510 eV and end at 561, the one k-point (¼, ¼, ¼) and 0.01 eV of Gaussian smearing. A learned potential proposed each route, and r²SCAN and HSE06 each relaxed its ends and its elastic band, unless a member's note says otherwise. The other hybrids are single points on HSE06's path, and the other functionals on r²SCAN's. Each member has its own lowest route, so the partner atoms can differ, as well as what the series changes. A route has a start and an end. Each is this route's own local minimum, with the reactants or the products side by side, and their lowest form can lie well under it. A site alone was relaxed once from the clean stack's structure, with no search for lower forms. Against 10 measured activation energies of H₂'s reaction with dangling bonds and of the H's loss, with zero-point terms, HSE06 was 0.35 eV off on average (16% of their size). That missed our marks, but beat predicting no change between like cases. The others' mean misses were: HISS 0.36 eV (17%), r²SCAN 0.39 eV (18%). At the Si and Ge of a channel, its barriers counted from H₂ in the gas were on average 0.33 eV too low (21%), and its energies to free an H atom 0.48 eV too high (18%). Some of the measured barriers count from H₂ dissolved in the oxide, which could move that first error by 0.1 eV (6%) either way. Those are all in Si, SiGe, SiC or SiO₂, and no other material's, passivant's or step's energy was checked. On SiO₂ on relaxed Si₀.₇₅Ge₀.₂₅(001): The alloy's order has two planes of pure Si and two of half Ge in turn, which a trend with depth will follow."], "members": [{"member": "a dangling bond on Ge, backed by three Si, at H109, 0.5 Å into the Si₀.₇₅Ge₀.₂₅ from interface 2, relaxed Si₀.₇₅Ge₀.₂₅(001) under SiO₂", "note": "In HSE06 and r²SCAN the H that is given off ends bonded to Si15, and not as a free atom. In r²SCAN another route's start, with the reactants placed otherwise, lies 0.62 eV under this one's, so the barrier from there is that much higher.", "HSE06": -0.66, "HISS": -0.76, "LC-ωPBE": -0.88, "r²SCAN": -0.69, "r²SCAN+rVV10": -0.69, "RPBE": -0.6}, {"member": "a dangling bond on Ge, backed by three Si, at H112, 0.5 Å into the Si₀.₇₅Ge₀.₂₅ from interface 2, relaxed Si₀.₇₅Ge₀.₂₅(001) under SiO₂", "note": "In HSE06 the end lies under 0.03 eV below the top, and so is hardly a minimum. In r²SCAN the end reacted as it relaxed, so it was relaxed again with H213–H214 held apart, at about a learned potential's distance. It is no minimum, and energies that count from it depend on that distance. In r²SCAN the program warned that the band's barrier is doubtful. In r²SCAN no point of the path is higher than its end, which stands for the top.", "HSE06": 1.4, "HISS": 1.32, "LC-ωPBE": 1.25, "r²SCAN": 1.43, "r²SCAN+rVV10": 1.41, "RPBE": 1.62}, {"member": "a dangling bond on Ge, backed by two Si and one Ge, at H106, 0.9 Å into the Si₀.₇₅Ge₀.₂₅ from interface 1, relaxed Si₀.₇₅Ge₀.₂₅(001) under SiO₂", "note": "In HSE06 and r²SCAN the H that is given off ends bonded to Si101, and not as a free atom. In HSE06 and r²SCAN the program warned that an end may lie above its minimum, which would make the barrier from it too low.", "HSE06": 0.77, "HISS": 0.81, "LC-ωPBE": 0.83, "r²SCAN": 0.75, "r²SCAN+rVV10": 0.76, "RPBE": 0.84}, {"member": "a dangling bond on Ge, backed by two Si and one Ge, at H107, 1.4 Å into the Si₀.₇₅Ge₀.₂₅ from interface 1, relaxed Si₀.₇₅Ge₀.₂₅(001) under SiO₂", "note": "In HSE06 and r²SCAN the H that is given off ends bonded to Si92, and not as a free atom. In HSE06 the program warned that an end may lie above its minimum, which would make the barrier from it too low. In r²SCAN another route's start, with the reactants placed otherwise, lies 0.08 eV under this one's, so the barrier from there is that much higher.", "HSE06": 0.41, "HISS": 0.4, "LC-ωPBE": 0.35, "r²SCAN": 0.39, "r²SCAN+rVV10": 0.39, "RPBE": 0.43}], "agreement": {"margin": 0.05, "all methods": {"on_each_member's_sign": {"agree": 4, "disagree": 0}, "on_each_pair's_order": {"agree": 6, "disagree": 0}}, "HISS against HSE06": {"on_each_member's_sign": {"agree": 4, "disagree": 0}, "on_each_pair's_order": {"agree": 6, "disagree": 0}, "mean_difference": -0.0375, "mean_absolute_difference_as_percent_of_the_mean_size": 7.1, "mean_absolute_difference_in_changes_between_members_as_percent_of_their_mean_size": 7.5}, "LC-ωPBE against HSE06": {"on_each_member's_sign": {"agree": 4, "disagree": 0}, "on_each_pair's_order": {"agree": 6, "disagree": 0}, "mean_difference": -0.0925, "mean_absolute_difference_as_percent_of_the_mean_size": 15.1, "mean_absolute_difference_in_changes_between_members_as_percent_of_their_mean_size": 14.2}, "r²SCAN against HSE06": {"on_each_member's_sign": {"agree": 4, "disagree": 0}, "on_each_pair's_order": {"agree": 6, "disagree": 0}, "mean_difference": -0.01, "mean_absolute_difference_as_percent_of_the_mean_size": 3.1, "mean_absolute_difference_in_changes_between_members_as_percent_of_their_mean_size": 2.8}, "r²SCAN+rVV10 against HSE06": {"on_each_member's_sign": {"agree": 4, "disagree": 0}, "on_each_pair's_order": {"agree": 6, "disagree": 0}, "mean_difference": -0.0125, "mean_absolute_difference_as_percent_of_the_mean_size": 2.2, "mean_absolute_difference_in_changes_between_members_as_percent_of_their_mean_size": 2.0}, "RPBE against HSE06": {"on_each_member's_sign": {"agree": 4, "disagree": 0}, "on_each_pair's_order": {"agree": 6, "disagree": 0}, "mean_difference": 0.0925, "mean_absolute_difference_as_percent_of_the_mean_size": 11.4, "mean_absolute_difference_in_changes_between_members_as_percent_of_their_mean_size": 9.3}}}, {"quantity": "the top's height over the separated reactants, with the site neutral, any molecule in the gas and any carrier at the band edge of Si₀.₇₅Ge₀.₂₅, in eV", "methods_and_checks": ["Plane-wave PAW DFT, with waves that fade out about a cutoff of 510 eV and end at 561, the one k-point (¼, ¼, ¼) and 0.01 eV of Gaussian smearing. A learned potential proposed each route, and r²SCAN and HSE06 each relaxed its ends and its elastic band, unless a member's note says otherwise. The other hybrids are single points on HSE06's path, and the other functionals on r²SCAN's. Each member has its own lowest route, so the partner atoms can differ, as well as what the series changes. A route has a start and an end. Each is this route's own local minimum, with the reactants or the products side by side, and their lowest form can lie well under it. A site alone was relaxed once from the clean stack's structure, with no search for lower forms. Against 10 measured activation energies of H₂'s reaction with dangling bonds and of the H's loss, with zero-point terms, HSE06 was 0.35 eV off on average (16% of their size). That missed our marks, but beat predicting no change between like cases. The others' mean misses were: HISS 0.36 eV (17%), r²SCAN 0.39 eV (18%). At the Si and Ge of a channel, its barriers counted from H₂ in the gas were on average 0.33 eV too low (21%), and its energies to free an H atom 0.48 eV too high (18%). Some of the measured barriers count from H₂ dissolved in the oxide, which could move that first error by 0.1 eV (6%) either way. Those are all in Si, SiGe, SiC or SiO₂, and no other material's, passivant's or step's energy was checked. On SiO₂ on relaxed Si₀.₇₅Ge₀.₂₅(001): The alloy's order has two planes of pure Si and two of half Ge in turn, which a trend with depth will follow."], "members": [{"member": "a dangling bond on Ge, backed by three Si, at H109, 0.5 Å into the Si₀.₇₅Ge₀.₂₅ from interface 2, relaxed Si₀.₇₅Ge₀.₂₅(001) under SiO₂", "note": "In HSE06 and r²SCAN the H that is given off ends bonded to Si15, and not as a free atom. In r²SCAN another route's start, with the reactants placed otherwise, lies 0.62 eV under this one's, so the barrier from there is that much higher.", "HSE06": 1.07, "HISS": 1.19, "LC-ωPBE": 1.35, "r²SCAN": 0.96, "r²SCAN+rVV10": 0.87, "RPBE": 1.2}, {"member": "a dangling bond on Ge, backed by three Si, at H112, 0.5 Å into the Si₀.₇₅Ge₀.₂₅ from interface 2, relaxed Si₀.₇₅Ge₀.₂₅(001) under SiO₂", "note": "In HSE06 the end lies under 0.03 eV below the top, and so is hardly a minimum. In r²SCAN the end reacted as it relaxed, so it was relaxed again with H213–H214 held apart, at about a learned potential's distance. It is no minimum, and energies that count from it depend on that distance. In r²SCAN the program warned that the band's barrier is doubtful. In r²SCAN no point of the path is higher than its end, which stands for the top.", "HSE06": 1.42, "HISS": 1.35, "LC-ωPBE": 1.32, "r²SCAN": 1.42, "r²SCAN+rVV10": 1.31, "RPBE": 1.74}, {"member": "a dangling bond on Ge, backed by two Si and one Ge, at H106, 0.9 Å into the Si₀.₇₅Ge₀.₂₅ from interface 1, relaxed Si₀.₇₅Ge₀.₂₅(001) under SiO₂", "note": "In HSE06 and r²SCAN the H that is given off ends bonded to Si101, and not as a free atom. In HSE06 and r²SCAN the program warned that an end may lie above its minimum, which would make the barrier from it too low.", "HSE06": 1.3, "HISS": 1.39, "LC-ωPBE": 1.46, "r²SCAN": 1.27, "r²SCAN+rVV10": 1.17, "RPBE": 1.47}, {"member": "a dangling bond on Ge, backed by two Si and one Ge, at H107, 1.4 Å into the Si₀.₇₅Ge₀.₂₅ from interface 1, relaxed Si₀.₇₅Ge₀.₂₅(001) under SiO₂", "note": "In HSE06 and r²SCAN the H that is given off ends bonded to Si92, and not as a free atom. In HSE06 the program warned that an end may lie above its minimum, which would make the barrier from it too low. In r²SCAN another route's start, with the reactants placed otherwise, lies 0.08 eV under this one's, so the barrier from there is that much higher.", "HSE06": 1.64, "HISS": 1.58, "LC-ωPBE": 1.55, "r²SCAN": 1.54, "r²SCAN+rVV10": 1.42, "RPBE": 2.03}], "agreement": {"margin": 0.05, "all methods": {"on_each_member's_sign": {"agree": 4, "disagree": 0}, "on_each_pair's_order": {"agree": 4, "disagree": 1, "too_close_to_tell": 1}}, "HISS against HSE06": {"on_each_member's_sign": {"agree": 4, "disagree": 0}, "on_each_pair's_order": {"agree": 5, "disagree": 0, "too_close_to_tell": 1}, "mean_difference": 0.02, "mean_absolute_difference_as_percent_of_the_mean_size": 6.3, "mean_absolute_difference_in_changes_between_members_as_percent_of_their_mean_size": 39.3}, "LC-ωPBE against HSE06": {"on_each_member's_sign": {"agree": 4, "disagree": 0}, "on_each_pair's_order": {"agree": 4, "disagree": 1, "too_close_to_tell": 1}, "mean_difference": 0.0625, "mean_absolute_difference_as_percent_of_the_mean_size": 11.6, "mean_absolute_difference_in_changes_between_members_as_percent_of_their_mean_size": 76.0}, "r²SCAN against HSE06": {"on_each_member's_sign": {"agree": 4, "disagree": 0}, "on_each_pair's_order": {"agree": 6, "disagree": 0}, "mean_difference": -0.06, "mean_absolute_difference_as_percent_of_the_mean_size": 4.4, "mean_absolute_difference_in_changes_between_members_as_percent_of_their_mean_size": 21.9}, "r²SCAN+rVV10 against HSE06": {"on_each_member's_sign": {"agree": 4, "disagree": 0}, "on_each_pair's_order": {"agree": 6, "disagree": 0}, "mean_difference": -0.165, "mean_absolute_difference_as_percent_of_the_mean_size": 12.2, "mean_absolute_difference_in_changes_between_members_as_percent_of_their_mean_size": 21.9}, "RPBE against HSE06": {"on_each_member's_sign": {"agree": 4, "disagree": 0}, "on_each_pair's_order": {"agree": 6, "disagree": 0}, "mean_difference": 0.252, "mean_absolute_difference_as_percent_of_the_mean_size": 18.6, "mean_absolute_difference_in_changes_between_members_as_percent_of_their_mean_size": 50.8}}}, {"quantity": "the reaction energy between the separated reactants and products, in eV", "methods_and_checks": ["Plane-wave PAW DFT, with waves that fade out about a cutoff of 510 eV and end at 561, the one k-point (¼, ¼, ¼) and 0.01 eV of Gaussian smearing. A learned potential proposed each route, and r²SCAN and HSE06 each relaxed its ends and its elastic band, unless a member's note says otherwise. The other hybrids are single points on HSE06's path, and the other functionals on r²SCAN's. Each member has its own lowest route, so the partner atoms can differ, as well as what the series changes. A route has a start and an end. Each is this route's own local minimum, with the reactants or the products side by side, and their lowest form can lie well under it. A site alone was relaxed once from the clean stack's structure, with no search for lower forms. Against 10 measured activation energies of H₂'s reaction with dangling bonds and of the H's loss, with zero-point terms, HSE06 was 0.35 eV off on average (16% of their size). That missed our marks, but beat predicting no change between like cases. The others' mean misses were: HISS 0.36 eV (17%), r²SCAN 0.39 eV (18%). At the Si and Ge of a channel, its barriers counted from H₂ in the gas were on average 0.33 eV too low (21%), and its energies to free an H atom 0.48 eV too high (18%). Some of the measured barriers count from H₂ dissolved in the oxide, which could move that first error by 0.1 eV (6%) either way. Those are all in Si, SiGe, SiC or SiO₂, and no other material's, passivant's or step's energy was checked. On SiO₂ on relaxed Si₀.₇₅Ge₀.₂₅(001): The alloy's order has two planes of pure Si and two of half Ge in turn, which a trend with depth will follow."], "members": [{"member": "a dangling bond on Ge, backed by three Si, at H109, 0.5 Å into the Si₀.₇₅Ge₀.₂₅ from interface 2, relaxed Si₀.₇₅Ge₀.₂₅(001) under SiO₂", "note": "In HSE06 and r²SCAN the H that is given off ends bonded to Si15, and not as a free atom. In r²SCAN another route's start, with the reactants placed otherwise, lies 0.62 eV under this one's, so the barrier from there is that much higher.", "HSE06": 1.25, "HISS": 1.16, "LC-ωPBE": 1.11, "r²SCAN": 1.35, "r²SCAN+rVV10": 1.31, "RPBE": 1.5}, {"member": "a dangling bond on Ge, backed by three Si, at H112, 0.5 Å into the Si₀.₇₅Ge₀.₂₅ from interface 2, relaxed Si₀.₇₅Ge₀.₂₅(001) under SiO₂", "note": "In HSE06 the end lies under 0.03 eV below the top, and so is hardly a minimum. In r²SCAN the end reacted as it relaxed, so it was relaxed again with H213–H214 held apart, at about a learned potential's distance. It is no minimum, and energies that count from it depend on that distance. In r²SCAN the program warned that the band's barrier is doubtful. In r²SCAN no point of the path is higher than its end, which stands for the top.", "HSE06": 1.39, "HISS": 1.31, "LC-ωPBE": 1.24, "r²SCAN": 1.5, "r²SCAN+rVV10": 1.47, "RPBE": 1.63}, {"member": "a dangling bond on Ge, backed by two Si and one Ge, at H106, 0.9 Å into the Si₀.₇₅Ge₀.₂₅ from interface 1, relaxed Si₀.₇₅Ge₀.₂₅(001) under SiO₂", "note": "In HSE06 and r²SCAN the H that is given off ends bonded to Si101, and not as a free atom. In HSE06 and r²SCAN the program warned that an end may lie above its minimum, which would make the barrier from it too low.", "HSE06": 1.27, "HISS": 1.19, "LC-ωPBE": 1.12, "r²SCAN": 1.36, "r²SCAN+rVV10": 1.33, "RPBE": 1.51}, {"member": "a dangling bond on Ge, backed by two Si and one Ge, at H107, 1.4 Å into the Si₀.₇₅Ge₀.₂₅ from interface 1, relaxed Si₀.₇₅Ge₀.₂₅(001) under SiO₂", "note": "In HSE06 and r²SCAN the H that is given off ends bonded to Si92, and not as a free atom. In HSE06 the program warned that an end may lie above its minimum, which would make the barrier from it too low. In r²SCAN another route's start, with the reactants placed otherwise, lies 0.08 eV under this one's, so the barrier from there is that much higher.", "HSE06": 1.5, "HISS": 1.39, "LC-ωPBE": 1.31, "r²SCAN": 1.59, "r²SCAN+rVV10": 1.56, "RPBE": 1.81}], "agreement": {"margin": 0.05, "all methods": {"on_each_member's_sign": {"agree": 4, "disagree": 0}, "on_each_pair's_order": {"agree": 5, "disagree": 0, "too_close_to_tell": 1}}, "HISS against HSE06": {"on_each_member's_sign": {"agree": 4, "disagree": 0}, "on_each_pair's_order": {"agree": 5, "disagree": 0, "too_close_to_tell": 1}, "mean_difference": -0.09, "mean_absolute_difference_as_percent_of_the_mean_size": 6.7, "mean_absolute_difference_in_changes_between_members_as_percent_of_their_mean_size": 11.5}, "LC-ωPBE against HSE06": {"on_each_member's_sign": {"agree": 4, "disagree": 0}, "on_each_pair's_order": {"agree": 5, "disagree": 0, "too_close_to_tell": 1}, "mean_difference": -0.157, "mean_absolute_difference_as_percent_of_the_mean_size": 11.6, "mean_absolute_difference_in_changes_between_members_as_percent_of_their_mean_size": 17.2}, "r²SCAN against HSE06": {"on_each_member's_sign": {"agree": 4, "disagree": 0}, "on_each_pair's_order": {"agree": 5, "disagree": 0, "too_close_to_tell": 1}, "mean_difference": 0.0975, "mean_absolute_difference_as_percent_of_the_mean_size": 7.2, "mean_absolute_difference_in_changes_between_members_as_percent_of_their_mean_size": 8.0}, "r²SCAN+rVV10 against HSE06": {"on_each_member's_sign": {"agree": 4, "disagree": 0}, "on_each_pair's_order": {"agree": 5, "disagree": 0, "too_close_to_tell": 1}, "mean_difference": 0.065, "mean_absolute_difference_as_percent_of_the_mean_size": 4.8, "mean_absolute_difference_in_changes_between_members_as_percent_of_their_mean_size": 6.9}, "RPBE against HSE06": {"on_each_member's_sign": {"agree": 4, "disagree": 0}, "on_each_pair's_order": {"agree": 5, "disagree": 0, "too_close_to_tell": 1}, "mean_difference": 0.26, "mean_absolute_difference_as_percent_of_the_mean_size": 19.2, "mean_absolute_difference_in_changes_between_members_as_percent_of_their_mean_size": 25.3}}}]}